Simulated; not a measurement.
{"series": "XPS lines: interstitial H in a stack of Si₃N₄ on the polar faces of GaN, by its depth at interface 2, the N face, (000-1), of GaN under Si₃N₄", "what_changes": "its depth. The atom with the hole differs too, as each member says", "about": "These values are gathered from the members' own records, and the series may have further members that aren't given here. A pair of members is compared in the methods that have both. The methods disagree on it if two put it in opposite orders, each by more than any stated margin, and it's otherwise too close to tell if one is within that margin. Signs are counted likewise. A percentage is null where the mean size is within the margin. Agreement between methods doesn't show that they're right.", "quantities": [{"quantity": "the change that the defect makes in an atom's N 1s binding energy, in eV, with the defect in charge +1", "methods_and_checks": ["XPS binding energies by ΔSCF in VASP 6.6.1, with plane waves to 420 eV and PAW potentials, in the screened hybrid HSE06, the meta-GGA r²SCAN and the GGA PBEsol, each self-consistent. A binding energy is the total energy with one core electron taken from one atom, less the ground state's, with the atoms held. The valence electrons relax about the hole. The hole is spherical and has no spin, and the other core electrons are frozen, so there are no multiplets, spin–orbit splittings, satellites or widths. The structures were relaxed beforehand in our DFT code's HSE06. The runs have the one k-point (¼, ¼, ¼). The electron leaves the cell, and the hole's periodic images are removed by this study's own solution of Komsa and Pasquarello's model, with the layers' calculated optical permittivities. That leaves a lone hole at its nearest interface, with the thick layer on each side going on for ever, and with any layer of under 8.5 Å between them as it is. No layer has free carriers. The defect has the lowest form that a search found near its site, from starts that were built by rule or proposed by learned potentials. It's named as it was built, and its bonds show what it became. Only a few of the added and near atoms have a hole. Most near ones were picked for a bond to an added atom or for the largest change of their potential in our DFT code, so they aren't typical. Each charge has the spin that a search for lower electronic states found in our DFT code, and keeps it with the hole. Of the charges that stayed at the defect, those given are up to three that HSE06 has lowest as the Fermi level crosses the gap of GaN, with the one at its top, and the neutral one of a bare O vacancy. None under −4 was tried, and those over +4 only for some impurities and added protons. The defect's own images are removed by that model too, with static permittivities, and its cell is lined up with the clean stack at the far atoms. Each binding energy is calculated as a difference from the same line in a gas, and put on an absolute scale by the measured N 1s at 405.56 eV in NH₃ (as given in Huang, J. Chem. Theory Comput., 20, 7990, 2024). A shift uses no measured value. The valence edge of GaN is its bulk's, at the layer's middle in the clean stack, in each functional's own bands, and a crystal's includes spin–orbit coupling. Its distance from this cell's last filled level is our DFT code's, with r²SCAN's for PBEsol. A measurement from the Fermi level is higher by that level's height over the edge. Against measurements, this study's HSE06 values (r²SCAN's at metals) were off on average by 0.32 eV (28.4%) in 55 shifts of atoms at interfaces or defects (with the right sign in 50 of the 51 of 0.3 eV or more), 0.33 eV (12.1%) in 16 shifts between layers (with the right sign in 16 of the 16 of 0.3 eV or more) and 0.42 eV (42% of a typical shift of 1 eV) in 38 lines counted from another element's or from a metal's Fermi level. Our marks are 25% with nine right signs in ten for each of the first two groups, and 0.5 eV for the third. By those, the first misses. Without GeO₂'s values, whose miss led us to change Ge's PAW file, the first group was 0.29 eV (26.6%) off, and the first misses. 49 more measured values have no calculated one. A measured peak's assignment to a bonding is itself often inferred, and some were measured on another shell, as Ga's and Ge's 3d. As a test of the frozen core, HSE06's shifts between gas molecules were set against all-electron ΔSCF in PySCF: N 1s was, on average over 5 shifts, 0.07 eV (2%) off. Each value is one atom's, in one small model, and atoms of one bonding differ by a few tenths of an eV in a glass. The core is frozen but for the hole."], "members": [{"member": "interstitial H, 1.9 Å into the amorphous Si₃N₄ from interface 2: N175, bonded to the added H, with bonds to two H and one Si", "HSE06": 0.56, "r²SCAN": 0.61, "PBEsol": 0.49}, {"member": "interstitial H, 1.9 Å into the amorphous Si₃N₄ from interface 2: N288, 2.4 Å from the defect's centre, with bonds to three Si", "HSE06": 0.87, "r²SCAN": 0.84, "PBEsol": 0.8}, {"member": "interstitial H, 0.2 Å into the amorphous Si₃N₄ from interface 2: N1, bonded to the added H, with bonds to three Ga and one H", "HSE06": 2.65, "r²SCAN": 2.59, "PBEsol": 2.41}, {"member": "interstitial H, 0.2 Å into the amorphous Si₃N₄ from interface 2: N251, 3.3 Å from the defect's centre, with bonds to three Si", "HSE06": 0.32, "r²SCAN": 0.31, "PBEsol": 0.29}, {"member": "interstitial H, 5.2 Å into the GaN from interface 2: N62, bonded to the added H, with bonds to three Ga and one H"}]}, {"quantity": "the change that the defect makes in an atom's N 1s binding energy, in eV, with the defect in charge −1", "methods_and_checks": ["XPS binding energies by ΔSCF in VASP 6.6.1, with plane waves to 420 eV and PAW potentials, in the screened hybrid HSE06, the meta-GGA r²SCAN and the GGA PBEsol, each self-consistent. A binding energy is the total energy with one core electron taken from one atom, less the ground state's, with the atoms held. The valence electrons relax about the hole. The hole is spherical and has no spin, and the other core electrons are frozen, so there are no multiplets, spin–orbit splittings, satellites or widths. The structures were relaxed beforehand in our DFT code's HSE06. The runs have the one k-point (¼, ¼, ¼). The electron leaves the cell, and the hole's periodic images are removed by this study's own solution of Komsa and Pasquarello's model, with the layers' calculated optical permittivities. That leaves a lone hole at its nearest interface, with the thick layer on each side going on for ever, and with any layer of under 8.5 Å between them as it is. No layer has free carriers. The defect has the lowest form that a search found near its site, from starts that were built by rule or proposed by learned potentials. It's named as it was built, and its bonds show what it became. Only a few of the added and near atoms have a hole. Most near ones were picked for a bond to an added atom or for the largest change of their potential in our DFT code, so they aren't typical. Each charge has the spin that a search for lower electronic states found in our DFT code, and keeps it with the hole. Of the charges that stayed at the defect, those given are up to three that HSE06 has lowest as the Fermi level crosses the gap of GaN, with the one at its top, and the neutral one of a bare O vacancy. None under −4 was tried, and those over +4 only for some impurities and added protons. The defect's own images are removed by that model too, with static permittivities, and its cell is lined up with the clean stack at the far atoms. Each binding energy is calculated as a difference from the same line in a gas, and put on an absolute scale by the measured N 1s at 405.56 eV in NH₃ (as given in Huang, J. Chem. Theory Comput., 20, 7990, 2024). A shift uses no measured value. The valence edge of GaN is its bulk's, at the layer's middle in the clean stack, in each functional's own bands, and a crystal's includes spin–orbit coupling. Its distance from this cell's last filled level is our DFT code's, with r²SCAN's for PBEsol. A measurement from the Fermi level is higher by that level's height over the edge. Against measurements, this study's HSE06 values (r²SCAN's at metals) were off on average by 0.32 eV (28.4%) in 55 shifts of atoms at interfaces or defects (with the right sign in 50 of the 51 of 0.3 eV or more), 0.33 eV (12.1%) in 16 shifts between layers (with the right sign in 16 of the 16 of 0.3 eV or more) and 0.42 eV (42% of a typical shift of 1 eV) in 38 lines counted from another element's or from a metal's Fermi level. Our marks are 25% with nine right signs in ten for each of the first two groups, and 0.5 eV for the third. By those, the first misses. Without GeO₂'s values, whose miss led us to change Ge's PAW file, the first group was 0.29 eV (26.6%) off, and the first misses. 49 more measured values have no calculated one. A measured peak's assignment to a bonding is itself often inferred, and some were measured on another shell, as Ga's and Ge's 3d. As a test of the frozen core, HSE06's shifts between gas molecules were set against all-electron ΔSCF in PySCF: N 1s was, on average over 5 shifts, 0.07 eV (2%) off. Each value is one atom's, in one small model, and atoms of one bonding differ by a few tenths of an eV in a glass. The core is frozen but for the hole."], "members": [{"member": "interstitial H, 1.0 Å into the amorphous Si₃N₄ from interface 2: N1, 2.6 Å from the defect's centre, with bonds to three Ga"}, {"member": "interstitial H, 1.0 Å into the amorphous Si₃N₄ from interface 2: N251, 2.3 Å from the defect's centre, with bonds to three Si"}, {"member": "interstitial H, 4.7 Å into the GaN from interface 2: N62, 2.3 Å from the defect's centre, with bonds to four Ga", "HSE06": -0.63, "r²SCAN": -0.61, "PBEsol": -0.57}]}]}